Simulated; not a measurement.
{"formula": "CrAg7", "space_group": "Fm-3m", "property": "plasma frequency and Fermi velocity", "method": {"name": "r²SCAN", "program": "The DFT code and BoltzTraP2 26.3.1", "known_error": "In our tests on 28 metals, its plasma frequencies missed the measured ones by 13% in the median and were mostly too high, most of all in the magnets Fe and FeSn, at 1.7 and 2.6 times the measured."}, "notes": ["BoltzTraP2 interpolated the bands from 72 irreducible k-points. The sums over the Fermi surface are at 300 K, without spin–orbit coupling. The plasma frequency is Drude's, unscreened. All electrons are taken to have one mean free path λ, which isn't calculated. Correlations that make electrons heavier are left out.", "These are the figures of the magnetic order that is given, and can change much with that order.", "The remaining notes are on the crystal's structure and ground state.", "r²SCAN puts the magnetic metals Cr, Fe and Co too low in energy beside many of their compounds, so one that has been made can seem unstable, most of all where that element is among its competing phases.", "r²SCAN can give a metal moments that are too large, or that the real one lacks, and can choose the wrong order."], "structure": {"cell": {"a": 8.198}, "sites": [["Cr", "4a", 0, 0, 0], ["Ag", "4b", 0.5, 0.5, 0.5], ["Ag", "24d", 0, 0.25, 0.25]], "relaxed_in": "r²SCAN", "starting_structure": "a calculated one from the Alexandria database"}, "values": {"plasma_frequency_eV": 6.61, "rms_fermi_velocity_1e5_m_per_s": 10.6, "resistivity_times_mean_free_path_1e-16_ohm_m2": 12.8, "spin_polarisation_of_current_percent": -36}, "ground_state": {"method": "r²SCAN", "program": "dft", "energy_above_hull_meV_per_atom": 85, "magnetic_order": "ferromagnetic"}, "notes_on_the_results": {"notes": ["The mean plasma frequency is 3.74 eV for the majority spin and 5.45 eV for the minority spin, which add in squares. In these sums the two spins have 0.10 and 0.15 states per eV and atom, with root-mean-square velocities of 9.41 and 11.4 × 10⁵ m/s. With one relaxation time, the current's spin polarisation is 36%, in favour of the minority spin."]}, "run_times": {"this_property": ["r²SCAN single point with band energies (8 atoms, 9×9×9 k-mesh, bands at 29 k-points, spin-polarised): 42 s on 4 vCPUs (Intel Xeon).", "r²SCAN single point with band energies, 2 runs (8 atoms, 9×9×9 k-mesh, spin-polarised): 13 s (bands at 72 k-points) and 30 s (bands at 320 k-points) on 16 vCPUs (Intel Xeon).", "BoltzTraP2, band interpolation and Boltzmann transport, 2 runs (8 atoms, 9 bands): 11 s (72 irreducible k-points) and 19 s (29 irreducible k-points) on 4 vCPUs.", "Together these used 16 vCPU-minutes."]}}